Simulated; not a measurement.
{"formula": "IrCuZn2", "space_group": "Cmmm", "property": "orbital make-up of the electronic states", "method": {"name": "r²SCAN, with Löwdin's projections of the states", "program": "our DFT code", "known_error": "In our tests on 61 crystals, our DFT code and VASP agreed within 0.05 eV on a centre and 1 point on a share nine times in ten, but another choice of orbitals often changes a share by 10 to 60% of itself, and typically moves a centre by 0.1 eV, or by 0.3 for an early metal's d and 0.7 for a metal's p."}, "notes": ["Our DFT code projects the states on free atoms' orbitals, made orthogonal by Löwdin's method, and our own script averages over energy, so counts and shares are approximate.", "A shell's centre is the mean energy of the middle 80% of its filled states, over all its element's atoms, and its marks are the means around their 10% and 90% points. Its count includes its share of the bonds, so a formally empty shell has one too.", "In our tests against measurement (in arXiv:1505.05245 and arXiv:2007.11150), r²SCAN put the d states of Zn and Cd 1.6 to 3.2 eV too high.", "Energies are from the Fermi level, and states are counted down to −12 eV, or −17 for Zn 3d. A shell may have gaps between its marks, so its centre is a mean and needn't be a level. Weight in a distant band can pull a mark far out, and the centre too.", "Densities of states are of both spins, and are converged to about 5%, except beside narrow peaks and in dips. Those at the Fermi level are averaged over about 0.1 eV, so beside a steep edge they take in its tail.", "These states are calculated without spin–orbit coupling, which would split Ir 5d."], "caution": "Some of these results are doubtful; see the notes after them.", "structure": {"cell": {"a": 5.507, "b": 6.456, "c": 2.954}, "sites": [["Ir", "2a", 0, 0, 0], ["Cu", "2b", 0.5, 0, 0], ["Zn", "4f", 0.25, 0.25, 0.5]], "relaxed_in": "r²SCAN", "starting_structure": "a calculated one from the Alexandria database"}, "values": {"filled_shells": {"Ir 5d": {"electrons_per_atom": 8.5, "centre_eV": -2.78, "lower_mark_eV": -5.9, "upper_mark_eV": -1.0}, "Cu 3d": {"electrons_per_atom": 9.8, "centre_eV": -3.29, "lower_mark_eV": -4.5, "upper_mark_eV": -2.2}, "Zn 3d": {"electrons_per_atom": 10.0, "centre_eV": -7.53, "lower_mark_eV": -8.0, "upper_mark_eV": -6.6}}, "states_at_the_fermi_level_per_eV_per_atom": 0.24, "mean_states_per_eV_per_atom_in_ranges_from_the_fermi_level": {"−1.5 to 0 eV": 0.44, "−0.3 to 0 eV": 0.24, "0 to 0.3 eV": 0.24, "0 to 1.5 eV": 0.31}, "shares_at_the_fermi_level_percent": {"Ir 5d": 40, "Cu 3d": 5, "Zn 3d": 3, "the rest": 53}, "states_at_the_fermi_level_per_eV_per_atom_of_its_element": {"Ir 5d": 0.38, "Cu 3d": 0.047, "Zn 3d": 0.013}}, "ground_state": {"method": "r²SCAN", "program": "our DFT code", "energy_above_hull_meV_per_atom": 0, "magnetic_order": "none"}, "notes_on_the_results": {"notes": ["Within 1.5 eV of the Fermi level the density of states, per eV and atom and averaged over about 0.1 eV, is highest (0.87) at the lower end of that range. Within 1.5 eV of the Fermi level it is lowest (0.24) at +0.20 eV.", "The rest of the states lies in shells that aren't named, such as most elements' outer s, or in no orbital, as between the atoms. At the Fermi level it is so large that the named shells are a poor description. Most metals' empty p shells aren't projected on, so their neighbours' counts and shares take in part of that weight."]}, "run_times": {"this_property": ["Our DFT code, r²SCAN single point with density of states (4 atoms, 972 k-points, 5,632-point k-mesh for the density of states): 34 s on 4 vCPUs (AMD EPYC)."]}}